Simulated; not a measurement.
{"formula": "Ti6NbIn5", "space_group": "Cmmm", "property": "altermagnetism and spin splitting", "method": {"name": "r²SCAN", "program": "dft", "known_error": "Its classing of a given order agreed with a second analysis for all 137 antiferromagnets in our tests, so it is as sure as the calculated order and structure."}, "notes": ["The remaining notes are on the crystal's structure and ground state.", "r²SCAN can give a metal moments that are too large, or that the real one lacks, and can choose the wrong order."], "structure": {"cell": {"a": 4.212, "b": 12.954, "c": 8.316}, "sites": [["Ti", "4k", 0, 0, 0.2325], ["Ti", "8n", 0, 0.3347, 0.2448], ["Nb", "2b", 0.5, 0, 0], ["In", "2c", 0.5, 0, 0.5], ["In", "4i", 0, 0.165, 0], ["In", "4j", 0, 0.1656, 0.5]], "relaxed_in": "r²SCAN", "starting_structure": "a calculated one from the Alexandria database"}, "values": {"is_altermagnet": false, "largest_spin_moment_within_a_sphere_μB": 0.71, "best_other_order_less_best_altermagnet_meV_per_magnetic_atom": -7.4}, "ground_state": {"method": "r²SCAN", "program": "dft", "energy_above_hull_meV_per_atom": 40, "magnetic_order": "antiferromagnetic"}, "notes_on_the_results": {"notes": ["In the calculated order, spins are parallel out to 3.04 Å, and opposed in all of the Ti2–Ti2 pairs at 4.07 Å and in none at 4.21 Å. That leaves out the Ti atoms with smaller moments. An element's sites are numbered as they come in the structure. The real crystal's pattern can be another.", "It isn't an altermagnet, since an inversion takes one spin's atoms to the other's, which makes the two spins' bands the same at every k-point. Of the orders that were searched, the best altermagnet lies 7.4 meV per magnetic atom higher. That compares the best order of each sort on the structure and k-points of the search's rougher runs, and so leaves out what each gains by relaxing."]}}